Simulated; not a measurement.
{"formula": "La2Ag3Ga5", "space_group": "Ibam", "property": "relaxed structure and formation energy", "method": {"name": "r²SCAN", "program": "dft", "known_error": "On alloys and other crystals with few anions or none in our tests, it missed measured formation enthalpies by 0.05 eV per atom and volumes by 1.5% on average. Its competing phases and elements may have used any of our builds. Put on one zero, their energies agreed within 0.13 meV per atom in nine of ten, but about one magnetic run in fifty ended in another state."}, "notes": ["A learned potential took the relaxation's first steps, and DFT finished it. No distortion of lower symmetry was looked for, except any that an order of spins or orbitals brings, so the crystal may be unstable against one.", "The hull is built from a list of measured and predicted phases of these elements, in the same method. Most of those were relaxed by a learned potential and then loosely by DFT, which in a few left the potential's cell as it was.", "In our tests the cohesive energies of 22 transition metals missed by 0.4 eV per atom on average, and a compound carries its elements' errors in proportion.", "The states at the Fermi level are averaged over about 0.1 eV.", "A label such as Ag1 counts that element's sites, in the structure's order.", "The formation energy is relative to double hcp La, fcc Ag and α-Ga.", "Our list of phases has no other structure of this formula, so none was compared."], "structure": {"cell": {"a": 10.608, "b": 12.683, "c": 6.186}, "sites": [["La", "8j", 0.2356, 0.3726, 0], ["Ag", "4a", 0, 0, 0.25], ["Ag", "8j", 0.1127, 0.6357, 0], ["Ga", "4b", 0.5, 0, 0.25], ["Ga", "8g", 0, 0.2258, 0.25], ["Ga", "8j", 0.1487, 0.1179, 0]], "relaxed_in": "r²SCAN", "before_relaxation": {"source": "a calculated one from the Alexandria database", "space_group": "Ibam", "cell": {"a": 10.648, "b": 12.809, "c": 6.23}, "sites": [["La", "8j", 0.2351, 0.3715, 0], ["Ag", "4a", 0, 0, 0.25], ["Ag", "8j", 0.1099, 0.6373, 0], ["Ga", "4b", 0.5, 0, 0.25], ["Ga", "8g", 0, 0.2231, 0.25], ["Ga", "8j", 0.152, 0.1151, 0]]}}, "values": {"formation_energy_eV_per_atom": -0.505, "energy_above_hull_meV_per_atom": 27, "cohesive_energy_eV_per_atom": 3.57, "band_gap_eV": 0.0, "states_at_fermi_level_per_eV_per_atom": 0.43, "unenhanced_sommerfeld_coefficient_mJ_per_K2_per_mol_of_atoms": 1.01, "density_g_per_cm3": 7.58, "volume_Å3_per_atom": 20.81, "magnetic_order": "none", "dimensions_of_bonding": 3, "is_polar": false, "nearest_neighbours_Å": {"Ag–Ga": 2.54, "Ga–Ga": 2.6, "La–Ga": 3.33}, "neighbours": {"La": "10 Ga at 3.33 to 3.48 Å and 6 Ag at 3.36 to 3.59 Å", "Ag1": "6 Ga (4 at 2.67 and 2 at 2.86 Å), 2 Ag at 3.09 Å and 4 La at 3.59 Å [distorted cuboctahedron]", "Ag2": "5 Ga (1 at 2.54, 2 at 2.60 and 2 at 2.63 Å) and 4 La (2 at 3.36, 1 at 3.41 and 1 at 3.58 Å)", "Ga1": "4 Ag at 2.60 Å, 2 Ga at 3.09 Å and 4 La at 3.35 Å", "Ga2": "4 Ga (2 at 2.60 and 2 at 3.09 Å), 3 Ag (2 at 2.63 and 1 at 2.86 Å) and 4 La (2 at 3.44 and 2 at 3.48 Å)", "Ga3": "3 Ag (1 at 2.54 and 2 at 2.67 Å), 2 Ga at 2.60 Å and 4 La (2 at 3.33, 1 at 3.34 and 1 at 3.36 Å)"}, "lowest_mixture_of_other_formulas": [{"formula": "LaAgGa3", "space_group": "I-4m2", "share_of_atoms": 0.5, "formation_energy_eV_per_atom": -0.572, "structure_is_by_analogy": true}, {"formula": "LaGa2", "space_group": "P6/mmm", "share_of_atoms": 0.3, "formation_energy_eV_per_atom": -0.819, "structure_is_from": "the Materials Project"}, {"formula": "Ag", "share_of_atoms": 0.2}], "energy_above_that_mixture_meV_per_atom": 27}, "notes_on_the_results": {"notes": ["The relaxed crystal is itself among the listed phases, one from Alexandria.", "No lower state came from starting with parallel or opposed spins."]}, "run_times": {"relaxation_and_ground_state": ["The learned potential PET-MAD, first guess at the structure, which DFT may not use (20 atoms): 13 s on 4 vCPUs (AMD EPYC).", "r²SCAN single point, 2 runs (20 atoms): 15 s (24 k-points, spin-polarised) and 27 s (96 k-points, light settings) on 4 vCPUs.", "r²SCAN single point, 9 runs: from 12 s to 44 s (both of those: 20 atoms, 96 k-points, spin-polarised, light settings) on 16 vCPUs, summing to 3.7 min.", "r²SCAN relaxation (20 atoms, 96 k-points, 5 steps): 28 s on 16 vCPUs (Intel Xeon).", "r²SCAN single point with band energies (20 atoms, 135 k-points, bands at 117 k-points): 43 s on 16 vCPUs (Intel Xeon).", "Together these used 82 vCPU-minutes."]}}